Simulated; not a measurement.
{"fragment": "CH2C(O)CHCC", "formula": "C5H3O", "face": "Co(0001)", "about": "Part of a network of reactions for the thermal atomic layer deposition of Co on itself. The slab was cut from the crystal at rev-vdW-DF2's lattice (a = 2.478, c = 4.003 Å), and is 6.0 Å thick, with its lowest 50% of atoms held. It's a magnet in rev-vdW-DF2, with up to 1.7 μB on an atom, and the learned potentials that proposed its structures take no spin. In rev-vdW-DF2's tests of this slab with Cl, CO and an adatom, a finer k-mesh than the energies' moved an energy of adsorption by up to 0.02 eV (1.2%), a wider cell (where the site was the same) by 0.01 eV (0.7%), and more held layers by 0.02 eV (0.9%), where the percentages are of those energies' mean size. r²SCAN+rVV10 makes the clean slab a stronger magnet than rev-vdW-DF2 does (1.80 μB an atom against 1.67), and can stand apart on it: counted from CH₄ and H₂, it puts a C atom 0.67 eV higher, against at most 0.13 on the pure metals without spin.", "method": "Plane-wave PAW DFT. rev-vdW-DF2 made the structures and vibrations, from starts that learned potentials proposed, and r²SCAN+rVV10, optB88-vdW and RPBE are single points on those structures. optB88-vdW is close kin to rev-vdW-DF2, so their agreement shows little, and RPBE has no dispersion, so it binds large fragments too weakly. A star marks what is adsorbed. Each fragment is alone in its cell on a clean face, where a film that grows is crowded and rough. Energies are electronic, with no zero-point energy unless they say so. The slab is Co64, with its lowest 32 atoms held, in a cell of 0.85 nm² by 22.5 Å, with a dipole correction. Its k-mesh is 2×2 shifted for structures and 3×3 shifted for energies, which are extrapolated from a Gaussian smearing of 0.2 eV. Each energy had a search for lower electronic states. rev-vdW-DF2's also tested for a magnet, and the other methods have spin only where it found one. Free molecules and solids were relaxed in rev-vdW-DF2 too, in cells and meshes of their own, and each method has one cutoff for them and the slab. Atoms count as bonded within 1.22 times the sum of their covalent radii plus 0.1 Å, and hollows of different stacking aren't told apart. Wavenumbers are with the slab held still, so by the reduced mass the stretch of a bond to one of its atoms is too low, by up to about half where that atom is much the lighter.", "search": "The learned potential PET-MAD relaxed 112 starts, which were made by docking it at random sites. It then tried 96 changes to the lowest. Another learned potential relaxed 144 more starts. DFT relaxed 5 of the proposed structures.", "known_errors": ["Against 9 binding energies of H, O and small molecules on Ru, Rh and Ir, derived from measurements, the mean absolute error was 0.33 eV (29% of the mean size) in rev-vdW-DF2, 0.49 (43%) in r²SCAN+rVV10, 0.33 (29%) in optB88-vdW and 0.29 (25%) in RPBE. In rev-vdW-DF2, all of them were too strong. RPBE's error is mostly that of NH₃ and two alkanes, which it binds too weakly or not at all. In rev-vdW-DF2, 7 differences between them of over 0.2 eV (0.61 on average) were 25% off, and 100% had the right sign. So rev-vdW-DF2 missed our pass mark (0.2 eV and 25%, with differences under 50% off and 85% right in sign). Trends between faces are barely tested. No measured case had a halogen, a precursor or a large ligand, or was on Mo or a compound.", "A random 75 early fragments were searched again, about three times as hard and from another seed. In rev-vdW-DF2 that found a state over 0.1 eV lower (3% of a mean formation energy) in 6 of them, by at most 0.8 eV. The larger ones among them had had about 50 to 65 starts on PET-MAD, where later ones have 112."], "first_starts_that_became_something_else_on_PET-MAD": {"cyclo[C(O)CH(CC)CH2]*": 1, "CH2CCHCC* + O*": 1, "CCCHC(C)O* + 2 H*": 1, "cyclo[CCCH(C(CH2)(O))]*": 1}, "formation_energy_eV": {"reaction": "5 CH4(g) + H2O(g) → CH2C(O)CHCC* + 9.5 H2(g)", "rev-vdW-DF2": 6.04, "r²SCAN+rVV10": 6.98, "optB88-vdW": 6.1, "RPBE": 8.32, "range": "2.28 eV, 33% of their mean size (0.94 eV without RPBE)", "signs": "agree"}, "in_rev-vdW-DF2": {"bonded": "C to 3 Co (×2); C to 1 Co (×3); O to 1 Co", "bonds_to_the_slab_Å": {"C1–Co(s)": [1.86, 1.96, 1.99], "C2–Co(s)": [2.01, 2.11, 2.19], "C3–Co(s)": [2.03], "C5–Co(s)": [2.37], "C6–Co(s)": [2.04], "O9–Co(s)": [1.93]}, "own_bonds_Å": {"C1–C2": 1.35, "C2–C3": 1.42, "C3–H4": 1.09, "C3–C5": 1.48, "C5–C6": 1.44, "C6–H7": 1.1, "C6–H8": 1.09, "C5–O9": 1.32}, "bader_charge_e": -1.36, "bader_charges_e": {"C1": -0.44, "C2": -0.4, "C3": -0.07, "H4": 0.08, "C5": 0.62, "C6": -0.17, "H7": 0.05, "H8": 0.04, "O9": -1.07}, "work_function_eV": {"clean": 5.21, "with_it": 4.92}, "d_band_centre_of_the_bonded_atoms_when_clean_eV": -1.39, "moment_of_the_cell_μB": {"clean": 106.89, "with_it": 104.43}, "largest_move_of_a_slab_atom_Å": 0.15, "wavenumbers_cm-1": "84 131 199 289 326 343 352 355 407 464 500 532 582 691 750 831 897 962 974 1191 1237 1285 1400 1546 2991 3040 3070", "poses_and_their_eV_above_it_on_the_structures_mesh": [["C to 3 Co (×2); C to 1 Co (×3); O to 1 Co", 0.0], ["C to 3 Co; C to 2 Co; C to 1 Co (×3); O to 2 Co", 0.04], ["C to 3 Co (×2); C to 1 Co (×3); O to 2 Co", 0.12]], "structure_Å": "C1 0.00 0.00 1.28; C2 0.19 -1.32 1.51; C3 0.18 -2.63 2.05; H4 -0.65 -2.99 2.68; C5 1.40 -3.46 2.02; C6 2.72 -2.87 2.08; H7 3.49 -3.55 2.45; H8 2.78 -1.85 2.49; O9 1.26 -4.77 2.05; Co(s) -1.30 -0.74 0.01; Co(s) 1.34 -0.70 -0.02; Co(s) 0.01 1.45 0.11; Co(s) -0.02 -2.83 0.04; Co(s) 2.56 -2.85 0.05; Co(s) 1.25 -5.04 0.14"}, "run_times": ["a search for a fragment's poses with the learned potential PET-MAD (73 atoms): 532 s on 16 vCPUs (AMD EPYC).", "relaxations with a learned potential, and not DFT (73 atoms): 19 s on one shared H100.", "rev-vdW-DF2 relaxation of a slab, 6 runs (64 to 73 atoms): 82 to 1,038 s each on 16 vCPUs (AMD EPYC, Intel Xeon).", "rev-vdW-DF2 single point on a slab, with a search for lower electronic states, 4 runs (64 to 73 atoms): 138 to 479 s each on 16 vCPUs (AMD EPYC, Intel Xeon).", "r²SCAN+rVV10 single point on a slab, with a search for lower electronic states, 2 runs (64 to 73 atoms): 241 to 340 s each on 16 vCPUs (AMD EPYC).", "optB88-vdW single point on a slab, with a search for lower electronic states, 2 runs (64 to 73 atoms): 277 to 381 s each on 16 vCPUs (Intel Xeon).", "RPBE single point on a slab, with a search for lower electronic states, 2 runs (64 to 73 atoms): 124 to 175 s each on 16 vCPUs (AMD EPYC, Intel Xeon).", "rev-vdW-DF2 force constants of an adsorbate by finite differences in the DFT code, 2 runs (73 atoms): 576 to 858 s each on 16 vCPUs (AMD EPYC, Intel Xeon)."]}